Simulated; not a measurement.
{"formula": "SrAu2Ga2", "space_group": "P4/nmm", "property": "surface energy and work function", "of": {"face": "(0 0 1)", "terminations": ["Ga, with 2 Au at 1.32 Å beneath it as cut", "Sr, with Au at 1.27 Å beneath it as cut"]}, "method": {"name": "r²SCAN on a slab", "program": "dft", "known_error": "In our r²SCAN tests, work functions were 0.2 eV too low on average and up to 0.7 (37 faces of 16 crystals), and five elements' mean surface energies within 21% of measurement; compounds' are untested."}, "notes": ["The surface stress is rough: in our test on one face of a metal, it went from 0.8 to 1.9 N/m with the mesh and the thickness.", "The cut breaks 19.6 Sr–Au (3.47 Å), 19.6 Sr–Ga (3.45 Å) and 4.9 Au–Ga (2.58 Å) bonds per nm², for the two new faces together.", "The slab's two sides differ, so its energy and stress are their means, and any pair of numbers is in the order of the terminations.", "The slab is bare and stoichiometric. A learned potential (PET-OMat) chose its cut and starting positions, from which r²SCAN relaxed it, with its middle held. A reconstruction may have been missed, and no other thickness was tried.", "The values leave out spin–orbit coupling."], "values": {"mean_surface_energy_J_per_m2": 0.96, "work_function_eV": [4.32, 2.1], "mean_tensile_surface_stress_averaged_over_directions_N_per_m": -0.1, "outer_atoms_move_out_from_slab_middle_A": [{"Ga": -0.14}, {"Sr": -0.22}]}, "structure": {"origin_choice": 2, "cell": {"a": 4.512, "c": 10.5}, "sites": [["Sr", "2c", 0.25, 0.25, 0.2509], ["Au", "2a", 0.75, 0.25, 0], ["Au", "2c", 0.25, 0.25, 0.6286], ["Ga", "2b", 0.75, 0.25, 0.5], ["Ga", "2c", 0.25, 0.25, 0.8742]], "relaxed_in": "r²SCAN", "starting_structure": "a calculated one from the Materials Project", "slab": {"atoms": 20, "thickness_A": 21.0, "surface_cell": {"a": 4.51, "b": 4.51, "gamma": 90.0}}}, "ground_state": {"method": "r²SCAN", "program": "dft", "energy_above_hull_meV_per_atom": 0, "magnetic_order": "none"}, "notes_on_the_results": {"notes": ["Another cut of this face gives 0.98 J/m², as the mean of its two sides."]}, "run_times": {"this_property": ["The learned potential PET-OMat, first guess at the structure, which DFT may not use (10 atoms): 10 s on 4 vCPUs (AMD EPYC).", "The learned potential PET-OMat, screening and relaxations of candidate slabs, 3 runs (at most 112 atoms): from 45 s (1 face) to 8.1 min (13 faces) on 16 vCPUs (AMD EPYC), summing to 9.8 min.", "r²SCAN relaxation in a fixed cell (40 atoms, 18 k-points, cell with vacuum, 5 steps): 4 s on one H100 GPU.", "r²SCAN single point, 3 runs: from 48 s (10 atoms, 1,080 k-points) to 2.4 min (40 atoms, 45 k-points, cell with vacuum) on 4 vCPUs (Intel Xeon 6975P-C), summing to 5.3 min.", "r²SCAN relaxation in a fixed cell, 3 runs (cell with vacuum): from 26 s (20 atoms, 64 k-points, 4 steps) to 59 s (30 atoms, 32 k-points, 5 steps) on 16 vCPUs (AMD EPYC), summing to 2.2 min.", "r²SCAN single point, 5 runs: from 15 s (10 atoms, 1,008 k-points) to 52 s (40 atoms, 81 k-points, cell with vacuum) on 16 vCPUs (AMD EPYC), summing to 2.7 min.", "Together these used 4.3 vCPU-hours and 4 s of an H100.", "These runs were for 4 cuts of its faces together."]}}